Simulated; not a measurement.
{"formula": "LiTlHgF6", "space_group": "P-31c", "property": "orbital make-up of the electronic states", "method": {"name": "r²SCAN, with Löwdin's projections of the states", "program": "our DFT code", "known_error": "In our tests on 61 crystals, our DFT code and VASP agreed within 0.05 eV on a centre and 1 point on a share nine times in ten, but another choice of orbitals often changes a share by 10 to 60% of itself, and typically moves a centre by 0.1 eV, or by 0.3 for an early metal's d and 0.7 for a metal's p."}, "notes": ["Our DFT code projects the states on free atoms' orbitals, made orthogonal by Löwdin's method, and our own script averages over energy, so counts and shares are approximate.", "A shell's centre is the mean energy of the middle 80% of its filled states, over all its element's atoms, and its marks are the means around their 10% and 90% points. Its count includes its share of the bonds, so a formally empty shell has one too.", "What a shell has below the lowest energy that is counted, as in the 2s bands of N, O and F, is left out, so its count can be short.", "Energies are from the valence-band top, and states are counted down to −12 eV, or −17 for Tl 6s and Hg 5d. A shell may have gaps between its marks, so its centre is a mean and needn't be a level. Weight in a distant band can pull a mark far out, and the centre too.", "The shares of the highest filled and the lowest empty state are means over any states that are degenerate with them. Those within 0.3 eV can differ, since a flatter band nearby can outweigh that state.", "These states are calculated without spin–orbit coupling, which would split Hg 5d and Tl 6p.", "The remaining notes are on the crystal's structure and ground state.", "The gap of a halide in r²SCAN is typically 25 to 35% too narrow, by our tests.", "With spin–orbit coupling a gap in r²SCAN is usually too narrow, so it needn't be nearer the real one than the gap without."], "caution": "Some of these results are doubtful; see the notes after them.", "structure": {"cell": {"a": 5.463, "c": 9.67}, "sites": [["Li", "2c", "1/3", "2/3", 0.25], ["Tl", "2d", "2/3", "1/3", 0.25], ["Hg", "2b", 0, 0, 0], ["F", "12i", 0.0204, 0.3601, 0.1345]], "relaxed_in": "r²SCAN", "starting_structure": "a calculated one from the Alexandria database"}, "values": {"filled_shells": {"Tl 6s": {"electrons_per_atom": 0.6, "centre_eV": -5.11, "lower_mark_eV": -5.5, "upper_mark_eV": -3.3}, "Tl 6p": {"electrons_per_atom": 0.5, "centre_eV": -2.92, "lower_mark_eV": -4.3, "upper_mark_eV": -1.6}, "Hg 5d": {"electrons_per_atom": 9.9, "centre_eV": -3.37, "lower_mark_eV": -4.6, "upper_mark_eV": -0.6}, "F 2p": {"electrons_per_atom": 5.7, "centre_eV": -2.1, "lower_mark_eV": -4.3, "upper_mark_eV": -0.8}}, "shares_within_0.3_eV_of_the_valence_band_top_percent": {"F 2p": 66, "Hg 5d": 30, "the rest": 3}, "shares_within_0.3_eV_of_the_conduction_band_bottom_percent": {"Tl 6s": 26, "F 2p": 18, "Tl 6p": 1, "the rest": 55}, "shares_of_the_highest_filled_state_percent": {"F 2p": 67, "Hg 5d": 30, "the rest": 3}, "shares_of_the_lowest_empty_state_percent": {"Tl 6s": 26, "F 2p": 16, "the rest": 58}}, "ground_state": {"method": "r²SCAN", "program": "our DFT code", "energy_above_hull_meV_per_atom": 48, "magnetic_order": "none"}, "notes_on_the_results": {"notes": ["The rest of the states lies in shells that aren't named, such as most elements' outer s, or in no orbital, as between the atoms. At the conduction-band bottom it is so large that the named shells are a poor description. Most metals' empty p shells aren't projected on, so their neighbours' counts and shares take in part of that weight."]}, "run_times": {"this_property": ["Our DFT code, r²SCAN single point with density of states (18 atoms, 108 k-points, 864-point k-mesh for the density of states): 15 s on 16 vCPUs (Intel Xeon)."]}}